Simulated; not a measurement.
{"formula": "Y6ScPd3", "space_group": "Cmc2_1", "property": "plasma frequency and Fermi velocity", "method": {"name": "r²SCAN", "program": "The DFT code and BoltzTraP2 26.3.1", "known_error": "In our tests on 28 metals, its plasma frequencies missed the measured ones by 13% in the median and were mostly too high, most of all in the magnets Fe and FeSn, at 1.7 and 2.6 times the measured."}, "notes": ["BoltzTraP2 interpolated the bands from 469 irreducible k-points. The sums over the Fermi surface are at 300 K, without spin–orbit coupling. The plasma frequency is Drude's, unscreened. All electrons are taken to have one mean free path λ, which isn't calculated. Correlations that make electrons heavier are left out.", "These are the figures of the magnetic order that is given, and can change much with that order."], "caution": "The crystal's structure or ground state is in some doubt; see the notes after the results.", "structure": {"cell": {"a": 11.223, "b": 13.297, "c": 7.176}, "sites": [["Y", "4a", 0, 0.0392, 0], ["Y", "4a", 0, 0.2252, 0.3608], ["Y", "8b", 0.1654, 0.4635, 0.5226], ["Y", "8b", 0.2249, 0.1955, 0.6757], ["Sc", "4a", 0, 0.3209, 0.8976], ["Pd", "4a", 0, 0.4142, 0.2221], ["Pd", "8b", 0.1921, 0.101, 0.3059]], "relaxed_in": "r²SCAN", "starting_structure": "a calculated one from the Alexandria database"}, "values": {"plasma_frequency_eV": 1.16, "rms_fermi_velocity_1e5_m_per_s": 1.25, "resistivity_times_mean_free_path_1e-16_ohm_m2": 50.5, "lowest_plasma_frequency_eV": 0.78, "highest_plasma_frequency_eV": 1.51, "resistivity_times_mean_free_path_along_best_axis_1e-16_ohm_m2": 32.2, "resistivity_times_mean_free_path_along_worst_axis_1e-16_ohm_m2": 98.1, "spin_polarisation_of_current_percent": 6}, "ground_state": {"method": "r²SCAN", "program": "dft", "energy_above_hull_meV_per_atom": 86, "magnetic_order": "ferromagnetic", "kind_of_order_is_decided_in_this_method": false}, "notes_on_the_results": {"notes": ["The plasma frequency is 1.51 eV along c, 1.05 along a and 0.78 along b, with a root mean square of 1.16.", "The resistivity times λ is 32.2 × 10⁻¹⁶ Ω m² along c, 55.1 along a and 98.1 along b, with a harmonic mean of 50.5.", "The mean plasma frequency is 0.84 eV for the majority spin and 0.79 eV for the minority spin, which add in squares. In these sums the two spins have 0.49 and 0.39 states per eV and atom, with root-mean-square velocities of 1.22 and 1.28 × 10⁵ m/s. With one relaxation time, the current's spin polarisation is 6%, in favour of the majority spin.", "The remaining notes are on the crystal's structure and ground state.", "The magnetic order is undecided, since a rougher run with opposed spins, which are slight within the atomic spheres, ended near or below parallel spins and wasn't followed up. DFT often gives a metal weak moments that the real one lacks, so this one's may not be real."]}, "run_times": {"this_property": ["r²SCAN single point with band energies, 8 runs (20 atoms, 180 k-points, spin-polarised): from 2.5 min (bands at 235 k-points) to 8.1 min (bands at 320 k-points) on 16 vCPUs, summing to 42 min.", "BoltzTraP2, band interpolation and Boltzmann transport, 4 runs (20 atoms): from 4 s (25 bands, 80 irreducible k-points) to 6 s (26 bands, 469 irreducible k-points) on 4 vCPUs (AMD EPYC), summing to 20 s.", "Together these used 11 vCPU-hours."]}}